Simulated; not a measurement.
{"formula": "Y3Ni4In4", "space_group": "Immm", "property": "electric field gradients and quadrupole couplings", "method": {"name": "r²SCAN", "program": "our DFT code", "known_error": "In our tests on 74 crystals, 83 quadrupole couplings of various elements lay typically 10% from the measured ones, and within 25% four times in five, though small ones can be far off."}, "notes": ["The gradients are for atoms at rest. Vzz is the tensor's principal value of largest size. A coupling is the size of eQVzz/h, for the isotope's tabulated quadrupole moment Q (Stone, IAEA, INDC(NDS)-0833, 2021). A site's number counts its element's sites in the structure's order.", "Spin–orbit coupling is left out, which can move the gradients at and beside In. In our tests it moved some heavy elements' by next to nothing, and Bi's in Bi₂Se₃ by over half."], "caution": "Some of these results are doubtful; see the notes after them.", "structure": {"cell": {"a": 3.885, "b": 7.72, "c": 14.409}, "sites": [["Y", "2a", 0, 0, 0], ["Y", "4j", 0.5, 0, 0.3841], ["Ni", "4h", 0, 0.1788, 0.5], ["Ni", "4i", 0, 0, 0.2308], ["In", "8l", 0, 0.3057, 0.3316]], "relaxed_in": "r²SCAN", "starting_structure": "a guess, made by putting other elements into a known structure and scaling its cell"}, "values": {"sites": {"Y1": {"Vzz_1e21_V_per_m2": -2.74, "asymmetry": 0.42}, "Y2": {"Vzz_1e21_V_per_m2": -6.19, "asymmetry": 0.65}, "Ni1": {"Vzz_1e21_V_per_m2": 6.62, "asymmetry": 0.15, "isotope": "61Ni", "quadrupole_coupling_size_MHz": 25.9, "highest_NQR_line_MHz": 13.0}, "Ni2": {"Vzz_1e21_V_per_m2": null}, "In": {"Vzz_1e21_V_per_m2": -10.1, "asymmetry": 0.08, "Vzz_axis": "at 26° to its shortest bond (to Ni)", "isotope": "115In", "quadrupole_coupling_size_MHz": 188, "highest_NQR_line_MHz": 31.4}}}, "ground_state": {"method": "r²SCAN", "program": "our DFT code", "energy_above_hull_meV_per_atom": 98, "magnetic_order": "none"}, "notes_on_the_results": {"notes": ["In 10²¹ V/m², Vzz comes out as −0.27 (asymmetry 0.84) at Ni2. That isn't given as a value, since it changes much with the k-points.", "Among the atoms of In, Vzz lies along 2 different directions.", "By Löwdin's projections, In's p orbital along the axis of Vzz holds 0.89 electrons, and the two across it 0.77 each on average. These counts move charge from anions to cations, so they compare only between sites with like neighbours, and to about 0.03 electron. In our tests an imbalance of under 0.2 electron followed the gradient poorly.", "The gradient at Ni1 is less sure than the known error says. In our repeats of gradients over 0.3 × 10²¹ V/m² that passed our other checks, our DFT code's and VASP's sizes differed by over a quarter at 17 of 48 sites of Ni and 12 of 44 of Ir, against 4% of all others.", "At Y1, Y2 and Ni1, a coarser mesh of k-points may change the gradient by up to a quarter, or by 0.04 × 10²¹ V/m² where it is small.", "Where the asymmetry is near 1, Vzz's sign and axis say little."]}, "run_times": {"this_property": ["Our DFT code, r²SCAN single point with electric field gradients (11 atoms, 1,080 k-points): 26 s on 16 vCPUs (AMD EPYC).", "Our DFT code, r²SCAN single point with electric field gradients (11 atoms, 400 k-points): 42 s on 4 vCPUs (AMD EPYC).", "Our DFT code, r²SCAN single point (11 atoms, 400 k-points): 40 s on 4 vCPUs (AMD EPYC).", "Together these used 12 vCPU-minutes."]}}